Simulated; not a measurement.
{"formula": "CdZnSi2P4", "space_group": "I-4", "property": "lattice thermal conductivity", "of": {"temperature_K": 600}, "method": {"name": "the phonons' Boltzmann equation with three-phonon, four-phonon and isotope scattering, and wave-like tunnelling between branches, on forces from r²SCAN", "program": "The DFT code, phono3py 4.13 and FourPhonon 1.3, with our own scripts for the force constants", "known_error": "In our test of r²SCAN near 300 K on 44 crystals that are bonded in three dimensions, it lay typically 13% above single crystals' measured values and 50% above polycrystals', and one in ten was off by a factor of 2."}, "notes": ["Cd and Zn are ordered here on sites with like surroundings, over which a real sample may mix them at random. The conductivity is the ordered model's. Scattering by disorder is left out, so the disordered alloy's may be several times lower, above all where it mixes unlike masses.", "The conductivity is a mean over directions, for the perfect lattice as it is at 0 K, whether or not that survives to this temperature.", "The force constants were fitted to the forces in 178 randomly displaced supercells, with Born charges found by perturbation theory with r²SCAN.", "The strongest bonds set the cubic forces' share, which says little of a loosely held atom.", "The carriers' medians are weighted by the heat that each mode carries, and that of the free path needn't be the product of the other two. These medians follow whichever modes still carry the heat, so more scattering can raise them.", "Branches are counted from the lowest at each wavevector.", "The phonons' mesh has 1,210 wavevectors, and a listed mode's share of the heat is that of all its equivalent wavevectors together. The modes nearest Γ also stand for the longer waves that the mesh misses, so their shares, and those of the lowest frequencies, depend on the mesh.", "Tunnelling between branches is in the conductivity, and is left out of the shares of the heat and of the medians.", "The grains' walls are taken to scatter every phonon. The values by axis within one grain have the bulk crystal's tunnelling.", "Wavevectors q are in the reciprocal axes of the conventional cell.", "The remaining notes are on the crystal's structure and ground state.", "The gap in r²SCAN is typically 20 to 30% too narrow, by our tests."], "values": {"conductivity_W_per_m_K": 6.8, "conductivity_by_axis_W_per_m_K": {"a": 6.9, "b": 6.9, "c": 6.6}, "isotopically_pure_conductivity_W_per_m_K": 6.9, "conductivity_in_100_nm_grains_W_per_m_K": 2.9, "conductivity_by_axis_within_one_100_nm_grain_W_per_m_K": {"a": 3.0, "b": 3.0, "c": 2.7}, "frequency_below_which_heat_is_carried_in_100_nm_grains_cm-1": {"50%": 60, "90%": 193}, "percent_of_heat_by_the_lowest_three_branches_in_100_nm_grains": 70, "lattice_thermal_diffusivity_mm2_per_s": 3.5, "isochoric_heat_capacity_MJ_per_m3_K": 1.97, "heat_carriers": {"median_free_path_nm": 160, "median_speed_km_per_s": 3.1, "median_lifetime_ps": 41, "percent_of_heat_capacity_that_carries_half_the_heat": 0.24}, "frequency_below_which_heat_is_carried_cm-1": {"50%": 43, "90%": 104}, "percent_of_heat_by_frequency_cm-1": {"0 to 40": 48, "40 to 60": 28, "60 to 80": 11, "80 to 100": 2, "100 to 120": 3, "120 to 140": 0, "140 to 160": 1, "160 to 180": 1, "180 to 200": 2, "over 200": 4}, "percent_of_heat_by_branch": {"1": 35, "2": 29, "3": 24, "4": 2, "5": 2, "6": 1, "7 to 24": 8}, "modes_that_carry_the_most_heat": [{"branch": 3, "at": "q = (1/11, 0, 0)", "equivalent_wavevectors": 4, "frequency_cm-1": 33, "speed_km_per_s": 5.9, "lifetime_ps": 100, "percent_of_heat": 7.9}, {"branch": 1, "at": "q = (1/11, 0, 1/5)", "equivalent_wavevectors": 8, "frequency_cm-1": 24, "speed_km_per_s": 2.8, "lifetime_ps": 190, "percent_of_heat": 6.0}, {"branch": 2, "at": "q = (1/11, 0, 0)", "equivalent_wavevectors": 4, "frequency_cm-1": 23, "speed_km_per_s": 4.0, "lifetime_ps": 150, "percent_of_heat": 5.0}, {"branch": 3, "at": "q = (1/11, 0, 1/5)", "equivalent_wavevectors": 8, "frequency_cm-1": 52, "speed_km_per_s": 5.4, "lifetime_ps": 36, "percent_of_heat": 4.4}, {"branch": 3, "at": "q = (0, 0, 1/5)", "equivalent_wavevectors": 2, "frequency_cm-1": 36, "speed_km_per_s": 5.4, "lifetime_ps": 110, "percent_of_heat": 4.2}, {"branch": 1, "at": "q = (1/11, 0, 0)", "equivalent_wavevectors": 4, "frequency_cm-1": 21, "speed_km_per_s": 3.8, "lifetime_ps": 130, "percent_of_heat": 4.2}, {"branch": 1, "at": "q = (1/11, 1/11, 0)", "equivalent_wavevectors": 4, "frequency_cm-1": 24, "speed_km_per_s": 3.0, "lifetime_ps": 200, "percent_of_heat": 3.5}, {"branch": 2, "at": "q = (1/11, 1/11, 1/5)", "equivalent_wavevectors": 8, "frequency_cm-1": 33, "speed_km_per_s": 3.0, "lifetime_ps": 87, "percent_of_heat": 2.9}], "heat_capacity_weighted_anharmonic_linewidth_percent_of_frequency": 1.7, "cubic_forces_at_classical_thermal_displacements_percent_of_harmonic": 22, "four_phonon_percent_of_heat_carrying_phonons_scattering": 14, "tunnelling_percent_of_conductivity": 2}, "structure": {"cell": {"a": 5.527, "c": 10.512}, "sites": [["Cd", "2a", 0, 0, 0], ["Zn", "2c", 0, 0.5, 0.25], ["Si", "2b", 0, 0, 0.5], ["Si", "2d", 0, 0.5, 0.75], ["P", "8g", 0.2183, 0.2385, 0.6304]], "relaxed_in": "r²SCAN", "starting_structure": "a calculated one from the Open Quantum Materials Database"}, "ground_state": {"method": "r²SCAN", "program": "dft", "energy_above_hull_meV_per_atom": 14, "magnetic_order": "none"}, "notes_on_the_results": {"notes": ["The conductivity would be 17% higher without four-phonon scattering, and 1% lower in the relaxation-time approximation.", "Our own correction for the longest sound waves, which phono3py's mesh samples poorly, gives 19% of the conductivity.", "Tunnelling isn't calculated again for the mean values without four-phonon scattering, with one isotope of each element and in grains, but is held at 0.16 W/(m K).", "By the fitted force constants, the lowest optical mode at Γ is 86 cm⁻¹, moving the atoms mostly perpendicular to c, with 44% of its kinetic energy on Cd, 33% on Zn and 19% on P; and the lowest mode of the waves that double the cell, at q = (1/2, 1/2, 0), is 67 cm⁻¹, moving the atoms mostly perpendicular to c, with 72% of its kinetic energy on Cd and 17% on P.", "A separate calculation of its harmonic spectrum, by frozen waves, found no imaginary mode at its own wavevectors."]}, "run_times": {"this_property": ["Drawing of randomly displaced supercells: 1 s on 4 vCPUs (AMD EPYC).", "r²SCAN single point, 76 runs: from 6 s (40 atoms, 9 k-points) to 18 s (40 atoms, 24 k-points) on 16 vCPUs, summing to 13 min.", "r²SCAN single point, 106 runs: from 11 s (24 atoms, 12 k-points) to 43 s (40 atoms, 2×2×2 k-mesh) on 4 vCPUs (AMD EPYC), summing to 38 min.", "r²SCAN DFPT permittivity and Born charges with their ground state (8 atoms, 5×5×5 k-mesh, further k-points of its own for the field's response): 16 s on 16 vCPUs (AMD EPYC).", "phono3py and FourPhonon, phonon Boltzmann transport with three-phonon scattering and randomly sampled four-phonon processes, after a fit of force constants to given forces (8 atoms, 1,210 three-phonon q-points): 2.1 min on 16 vCPUs (AMD EPYC).", "Together these used 6.6 vCPU-hours."]}}